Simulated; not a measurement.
{"formula": "ScZrAu2Zn2", "space_group": "P-3m1", "property": "electric field gradients and quadrupole couplings", "method": {"name": "r²SCAN", "program": "dft", "known_error": "These runs use the DFT code's usual PAW data, as the ground state did."}, "notes": ["The gradients are for atoms at rest. Vzz is the tensor's principal value of largest size. A coupling is the size of eQVzz/h, for the isotope's tabulated quadrupole moment Q (Stone, IAEA, INDC(NDS)-0833, 2021).", "Spin–orbit coupling is left out, which can move the gradients at and beside Au. In our tests it moved some heavy elements' by next to nothing, and Bi's in Bi₂Se₃ by over half.", "The gradients are those of the magnetic state, whose order, uneven filling of the orbitals or slight distortion can give a site a gradient or an asymmetry that the structure's symmetry forbids. Where it makes a site's atoms differ, the largest is given. An NQR line leaves out the hyperfine field of that order, which would split it."], "caution": "Some of these results are doubtful; see the notes after them.", "values": {"sites": {"Sc": {"Vzz_1e21_V_per_m2": -2.1, "asymmetry": 0.0, "isotope": "45Sc", "quadrupole_coupling_size_MHz": 11.2, "highest_NQR_line_MHz": 2.39}, "Zr": {"Vzz_1e21_V_per_m2": -1.78, "asymmetry": 0.0, "isotope": "91Zr", "quadrupole_coupling_size_MHz": 7.59, "highest_NQR_line_MHz": 2.28}, "Au": {"Vzz_1e21_V_per_m2": 37.8, "asymmetry": 0.0, "Vzz_axis": "along c", "isotope": "197Au", "quadrupole_coupling_size_MHz": 499, "highest_NQR_line_MHz": 250}, "Zn": {"Vzz_1e21_V_per_m2": 9.46, "asymmetry": 0.0, "isotope": "67Zn", "quadrupole_coupling_size_MHz": 27.9, "highest_NQR_line_MHz": 8.37}}}, "structure": {"cell": {"a": 4.499, "c": 6.066}, "sites": [["Sc", "1a", 0, 0, 0], ["Zr", "1b", 0, 0, 0.5], ["Au", "2d", "1/3", "2/3", 0.2529], ["Zn", "2d", "1/3", "2/3", 0.7489]], "relaxed_in": "r²SCAN", "starting_structure": "a calculated one from the Alexandria database"}, "ground_state": {"method": "r²SCAN", "program": "dft", "energy_above_hull_meV_per_atom": 38, "magnetic_order": "ferromagnetic", "kind_of_order_is_decided_in_this_method": false}, "notes_on_the_results": {"notes": ["By Löwdin's projections in the DFT code, Au's d orbitals hold 9.63 electrons, and dxy + dx²−y² − (dxz + dyz)/2 − dz² is −0.05, with z along the axis of Vzz. These counts move charge from anions to cations, so they compare only between sites with like neighbours, and to about 0.03 electron. A positive imbalance makes Vzz more positive, but uneven p orbitals, which aren't counted, often outweigh it.", "The gradient at Au is less sure than the known error says. Those of linear gold(I) were 11 to 38% too small, and those of square-planar gold(III) up to 1.9 mm/s off, most of all where the measured one is near zero.", "At Sc, Zr and Zn, a coarser mesh of k-points may change the gradient by up to a quarter, or by 0.04 × 10²¹ V/m² where it is small.", "The remaining notes are on the crystal's structure and ground state.", "The magnetic order is undecided, since the lowest states are too close to rank with confidence. DFT often gives a metal weak moments that the real one lacks, so this one's may not be real."]}, "run_times": {"this_property": ["r²SCAN single point with electric field gradients (6 atoms, 3,888 k-points, spin-polarised): 40 s on 16 vCPUs (Intel Xeon).", "r²SCAN single point with electric field gradients on a coarser k-mesh as a check (6 atoms, 2,112 k-points, spin-polarised): 3.2 min on 4 vCPUs (Intel Xeon).", "r²SCAN single point (6 atoms, 972 k-points, spin-polarised): 59 s on 4 vCPUs (AMD EPYC).", "Together these used 27 vCPU-minutes."]}}